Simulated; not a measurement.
{"formula": "LaAg3Ga2", "space_group": "C2/m", "property": "relaxed structure and formation energy", "method": {"name": "r²SCAN", "program": "dft", "known_error": "On alloys and other crystals with few anions or none in our tests, it missed measured formation enthalpies by 0.05 eV per atom and volumes by 1.5% on average. Its competing phases and elements may have used any of our builds. Put on one zero, their energies agreed within 0.13 meV per atom in nine of ten, but about one magnetic run in fifty ended in another state."}, "notes": ["A learned potential took the relaxation's first steps, and DFT finished it. No distortion of lower symmetry was looked for, except any that an order of spins or orbitals brings, so the crystal may be unstable against one.", "The hull is built from a list of measured and predicted phases of these elements, in the same method. Most of those were relaxed by a learned potential and then loosely by DFT, which in a few left the potential's cell as it was.", "In our tests the cohesive energies of 22 transition metals missed by 0.4 eV per atom on average, and a compound carries its elements' errors in proportion.", "The states at the Fermi level are averaged over about 0.1 eV.", "A label such as Ag1 counts that element's sites, in the structure's order.", "The formation energy is relative to double hcp La, fcc Ag and α-Ga."], "values": {"formation_energy_eV_per_atom": -0.329, "energy_above_hull_meV_per_atom": 81, "cohesive_energy_eV_per_atom": 3.37, "band_gap_eV": 0.0, "states_at_fermi_level_per_eV_per_atom": 0.53, "unenhanced_sommerfeld_coefficient_mJ_per_K2_per_mol_of_atoms": 1.26, "density_g_per_cm3": 8.05, "volume_Å3_per_atom": 20.69, "magnetic_order": "none", "dimensions_of_bonding": 3, "is_polar": false, "nearest_neighbours_Å": {"Ga–Ga": 2.43, "Ag–Ga": 2.6, "La–Ga": 3.22}, "neighbours": {"La": "7 Ga at 3.22 to 3.40 Å and 8 Ag at 3.45 to 3.78 Å", "Ag1": "3 Ga (2 at 2.60 and 1 at 2.70 Å), 7 Ag at 2.79 to 3.09 Å and 2 La at 3.48 and 3.56 Å", "Ag2": "4 Ga (1 at 2.63, 1 at 2.65 and 2 at 2.87 Å), 5 Ag (1 at 2.82, 2 at 2.91 and 2 at 3.09 Å) and 3 La (2 at 3.45 and 1 at 3.55 Å) [distorted cuboctahedron]", "Ag3": "3 Ga (1 at 2.61 and 2 at 2.69 Å), 6 Ag at 2.82 to 3.21 Å and 3 La (2 at 3.46 and 1 at 3.78 Å) [1 more Ga at 3.58 Å]", "Ga1": "6 Ag at 2.65 to 2.87 Å and 3 La (2 at 3.22 and 1 at 3.27 Å)", "Ga2": "1 Ga at 2.43 Å, 4 Ag (2 at 2.60, 1 at 2.61 and 1 at 2.63 Å) and 4 La (2 at 3.36 and 2 at 3.40 Å)"}, "lowest_mixture_of_other_formulas": [{"formula": "LaGa2", "space_group": "P6/mmm", "share_of_atoms": 0.5, "formation_energy_eV_per_atom": -0.819, "structure_is_from": "the Materials Project"}, {"formula": "Ag", "share_of_atoms": 0.5}], "energy_above_that_mixture_meV_per_atom": 81}, "structure": {"cell": {"a": 16.602, "b": 4.316, "c": 7.725, "beta": 116.24}, "sites": [["La", "4i", 0.1495, 0, 0.0684], ["Ag", "4i", 0.0403, 0, 0.3749], ["Ag", "4i", 0.3155, 0, 0.556], ["Ag", "4i", 0.4032, 0, 0.3164], ["Ga", "4i", 0.1967, 0, 0.6993], ["Ga", "4i", 0.4816, 0, 0.8296]], "relaxed_in": "r²SCAN", "before_relaxation": {"source": "a calculated one from the Alexandria database", "space_group": "C2/m", "cell": {"a": 16.742, "b": 4.363, "c": 7.759, "beta": 116.66}, "sites": [["La", "4i", 0.1475, 0, 0.0673], ["Ag", "4i", 0.0413, 0, 0.3759], ["Ag", "4i", 0.3147, 0, 0.5544], ["Ag", "4i", 0.4018, 0, 0.3124], ["Ga", "4i", 0.1995, 0, 0.7077], ["Ga", "4i", 0.4815, 0, 0.8287]]}}, "notes_on_the_results": {"notes": ["Another structure of this formula, one built by analogy with a form of LaAg₃Al₂, in space group Cmmm, lies 4 meV per atom below the crystal, which counts as a tie, and its volume is about 3% smaller.", "No lower state came from starting with parallel or opposed spins."]}, "run_times": {"relaxation_and_ground_state": ["The learned potential PET-MAD, first guess at the structure, which DFT may not use (12 atoms): 12 s on 4 vCPUs (AMD EPYC).", "r²SCAN single point, 3 runs (12 atoms): from 19 s (48 k-points, spin-polarised) to 19 s (128 k-points, light settings) on 4 vCPUs (Intel Xeon), summing to 57 s.", "r²SCAN single point, 9 runs: from 6 s (12 atoms, 135 k-points, spin-polarised, light settings) to 48 s (24 atoms, 64 k-points, spin-polarised, light settings) on 16 vCPUs, summing to 3.4 min.", "r²SCAN relaxation (12 atoms, 160 k-points, 6 steps): 14 s on 16 vCPUs (Intel Xeon).", "r²SCAN single point with band energies (12 atoms, 200 k-points, bands at 282 k-points): 10 s on 16 vCPUs (AMD EPYC).", "Together these used 66 vCPU-minutes."]}}